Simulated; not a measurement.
{"material": "Rh(001) on CoSi(001) (FeSi structure)", "family": "metal films on ceramics with which they would react", "design": {"metal": "Rh(001)", "substrate": "CoSi(001)"}, "interface": "Rh(001) on CoSi(001) (FeSi structure)", "metal_structure": "fcc", "model": "A clean film on a clean face, at 0 K. It is strained to a common cell with at least six of its atoms to a layer, and never to a smaller one or a multiple of that, even where the two lattices match, so it usually meets the face at many different sites. The work of adhesion is the work to part them, or twice the metal's surface energy if that is less. The contact angle follows from it by the Young–Dupré equation.", "method": "r²SCAN+rVV10 with PAW at 450 eV, in the DFT code. The learned potential PET-MAD searched for the face's reconstruction and the film's placing, and DFT relaxed the lowest that it found, with the ceramic's lower half held and the film's outer layers rigid. There is no dipole correction. Each material's crystal and surface energy, and an insulator's band edges, were calculated once beforehand, and aren't among this design's timed runs.", "check_against_measurements": {"summary": "This method failed its check. On 45 pairs that would react, changes in the work of adhesion were 1.3 J/m² from those of liquid drops, mostly read at second hand, where 0.45 was allowed and predicting none gives 0.94. Under half of the large changes had the right sign. The drops' works were divided by 0.78, for temperature. A real drop lies on the products of its reaction, while this film lies on the unreacted crystal. The angle was not scored, and the height and any barrier are unchecked.", "properties": {}}, "work_of_adhesion_J_per_m2": 4.6, "work_to_part_J_per_m2": 4.6, "work_to_part_before_sides_relax_J_per_m2": 5.19, "work_to_part_by_PET_MAD_J_per_m2": 3.75, "given_back_as_sides_relax_J_per_m2": {"film": 0.34, "ceramic": 0.24}, "contact_angle_degrees": 60, "metal_surface_energy_J_per_m2": 3.08, "ceramic_surface_energy_mean_of_both_faces_J_per_m2": 2.4, "first_layer_above_highest_ceramic_atom_angstrom": 1.66, "first_layer_to_nearest_ceramic_atom": {"Rh–Co": {"least_angstrom": 2.3, "mean_angstrom": 2.57, "film_atoms": 13, "film_atoms_near_the_least": 9, "near_means_within_angstrom": 0.35}, "Rh–Si": {"least_angstrom": 2.21, "mean_angstrom": 2.44, "film_atoms": 13, "film_atoms_near_the_least": 12, "near_means_within_angstrom": 0.35}}, "in_the_top_angstrom_of_a_cell_of_the_bare_face": "2 Si and 2 Co", "area_angstrom2": 95.7, "film_principal_strains": [0.0131, 0.0131], "angle_as_laid_between_film_shortest_in_plane_bond_and_face_shortest_repeat_degrees": 29.7, "k_mesh": [3, 3, 1], "crystals": ["CoSi is indexed in P213, with a = 4.376 Å, as DFT relaxed it. It started from the Crystallography Open Database's entry 1010036, which PET-MAD relaxed first."], "structure_relaxed_by_PET_MAD": {"cell_angstrom": [[4.376, 8.751, 0.0], [-8.751, 4.376, 0.0], [0.0, 0.0, 25.887]], "elements": ["Co", "Co", "Co", "Co", "Co", "Si", "Si", "Si", "Si", "Si", "Si", "Si", "Si", "Si", "Si", "Co", "Co", "Co", "Co", "Co", "Co", "Co", "Co", "Co", "Co", "Si", "Si", "Si", "Si", "Si", "Si", "Si", "Si", "Si", "Si", "Co", "Co", "Co", "Co", "Co", "Co", "Co", "Co", "Co", "Co", "Si", "Si", "Si", "Si", "Si", "Si", "Si", "Si", "Si", "Si", "Co", "Co", "Co", "Co", "Co", "Co", "Co", "Co", "Co", "Co", "Si", "Si", "Si", "Si", "Si", "Si", "Si", "Si", "Si", "Si", "Co", "Co", "Co", "Co", "Co", "Rh", "Rh", "Rh", "Rh", "Rh", "Rh", "Rh", "Rh", "Rh", "Rh", "Rh", "Rh", "Rh", "Rh", "Rh", "Rh", "Rh", "Rh", "Rh", "Rh", "Rh", "Rh", "Rh", "Rh", "Rh", "Rh", "Rh", "Rh", "Rh", "Rh", "Rh", "Rh", "Rh", "Rh", "Rh", "Rh", "Rh", "Rh", "Rh", "Rh", "Rh", "Rh", "Rh", "Rh", "Rh", "Rh", "Rh", "Rh", "Rh", "Rh", "Rh", "Rh"], "positions_angstrom": [[-0.494, 6.984, 5.547], [-4.87, 2.608, 5.547], [-4.87, 6.984, 5.547], [-4.87, 11.359, 5.547], [-0.494, 2.608, 5.547], [-2.69, 6.176, 5.5], [-2.69, 10.552, 5.5], [-7.066, 6.176, 5.5], [1.685, 6.176, 5.5], [-2.69, 1.8, 5.5], [-0.43, 4.792, 6.126], [-0.43, 9.167, 6.126], [-4.805, 4.792, 6.126], [-4.805, 9.167, 6.126], [-0.43, 0.416, 6.126], [-2.654, 8.328, 6.346], [-7.03, 3.952, 6.346], [1.721, 3.952, 6.346], [1.721, 8.328, 6.346], [-2.654, 3.952, 6.346], [-1.749, 6.091, 7.622], [-1.749, 10.467, 7.622], [-6.125, 6.091, 7.622], [2.627, 6.091, 7.622], [-1.749, 1.715, 7.622], [-3.975, 6.967, 7.635], [-3.975, 11.342, 7.635], [0.401, 2.591, 7.635], [0.401, 6.967, 7.635], [-3.975, 2.591, 7.635], [-1.778, 8.342, 8.458], [-6.154, 3.966, 8.458], [-6.154, 8.342, 8.458], [2.598, 8.342, 8.458], [-1.778, 3.966, 8.458], [-3.92, 4.831, 8.503], [-3.92, 9.207, 8.503], [-8.296, 4.831, 8.503], [0.456, 4.831, 8.503], [0.456, 9.207, 8.503], [-0.477, 7.035, 9.759], [-4.837, 2.653, 9.761], [-4.861, 7.021, 9.725], [-4.837, 11.401, 9.764], [-0.465, 2.637, 9.753], [-2.634, 6.174, 9.858], [-2.59, 10.496, 9.854], [-6.978, 6.138, 9.894], [1.763, 6.138, 9.825], [-2.589, 1.749, 9.858], [-0.421, 4.773, 10.623], [-0.4, 9.13, 10.672], [-4.765, 4.829, 10.641], [-4.796, 9.102, 10.623], [-0.377, 0.411, 10.672], [-2.64, 8.267, 10.743], [-6.993, 3.896, 10.699], [1.709, 3.869, 10.71], [1.729, 8.256, 10.681], [-2.626, 3.876, 10.652], [-1.69, 6.142, 11.9], [-1.669, 10.469, 11.953], [-6.05, 6.129, 12.045], [2.638, 6.101, 11.897], [-1.674, 1.717, 11.98], [-3.94, 6.998, 12.882], [-3.911, 11.348, 12.073], [0.457, 2.564, 12.424], [0.408, 7.024, 12.213], [-3.93, 2.602, 12.108], [-1.697, 8.338, 13.024], [-5.967, 3.919, 12.8], [-6.146, 8.442, 12.824], [2.67, 8.204, 12.76], [-1.721, 3.969, 12.795], [-3.832, 4.786, 12.702], [-3.934, 9.251, 12.687], [-8.282, 4.701, 12.842], [0.417, 4.834, 12.734], [0.543, 9.252, 12.806], [-4.507, 4.992, 14.929], [-5.706, 7.3, 14.724], [0.628, 1.753, 14.824], [-0.677, 4.052, 14.859], [-2.18, 6.346, 14.471], [-3.406, 8.727, 14.91], [-4.772, 11.149, 14.335], [1.689, 5.347, 14.775], [0.263, 7.607, 14.67], [-1.081, 10.096, 14.625], [-6.831, 3.702, 14.869], [2.616, 9.153, 14.785], [-3.068, 2.721, 14.38], [-4.927, 3.143, 16.628], [-6.333, 5.539, 16.68], [0.045, -0.198, 16.622], [-1.231, 2.205, 16.639], [-2.588, 4.514, 16.606], [-3.899, 6.862, 16.657], [-5.266, 9.263, 16.628], [1.166, 3.553, 16.668], [-0.226, 5.893, 16.634], [-1.532, 8.214, 16.61], [-2.923, 10.584, 16.624], [2.131, 7.232, 16.583], [0.769, 9.6, 16.569], [-4.434, 5.033, 18.493], [-5.78, 7.39, 18.493], [0.615, 1.668, 18.493], [-0.731, 4.024, 18.493], [-2.077, 6.38, 18.493], [-3.424, 8.736, 18.493], [-4.77, 11.092, 18.493], [1.625, 5.37, 18.493], [0.279, 7.726, 18.493], [-1.068, 10.082, 18.493], [-6.79, 3.687, 18.493], [2.635, 9.072, 18.493], [-3.087, 2.677, 18.493], [-4.938, 3.182, 20.387], [-6.285, 5.538, 20.387], [0.11, -0.184, 20.387], [-1.236, 2.172, 20.387], [-2.582, 4.528, 20.387], [-3.929, 6.885, 20.387], [-5.275, 9.241, 20.387], [1.12, 3.519, 20.387], [-0.226, 5.875, 20.387], [-1.572, 8.231, 20.387], [-2.919, 10.587, 20.387], [2.13, 7.221, 20.387], [0.784, 9.577, 20.387]]}, "structure_relaxed_by_DFT": {"cell_angstrom": [[4.376, 8.751, 0.0], [-8.751, 4.376, 0.0], [0.0, 0.0, 25.887]], "elements": ["Co", "Co", "Co", "Co", "Co", "Si", "Si", "Si", "Si", "Si", "Si", "Si", "Si", "Si", "Si", "Co", "Co", "Co", "Co", "Co", "Co", "Co", "Co", "Co", "Co", "Si", "Si", "Si", "Si", "Si", "Si", "Si", "Si", "Si", "Si", "Co", "Co", "Co", "Co", "Co", "Co", "Co", "Co", "Co", "Co", "Si", "Si", "Si", "Si", "Si", "Si", "Si", "Si", "Si", "Si", "Co", "Co", "Co", "Co", "Co", "Co", "Co", "Co", "Co", "Co", "Si", "Si", "Si", "Si", "Si", "Si", "Si", "Si", "Si", "Si", "Co", "Co", "Co", "Co", "Co", "Rh", "Rh", "Rh", "Rh", "Rh", "Rh", "Rh", "Rh", "Rh", "Rh", "Rh", "Rh", "Rh", "Rh", "Rh", "Rh", "Rh", "Rh", "Rh", "Rh", "Rh", "Rh", "Rh", "Rh", "Rh", "Rh", "Rh", "Rh", "Rh", "Rh", "Rh", "Rh", "Rh", "Rh", "Rh", "Rh", "Rh", "Rh", "Rh", "Rh", "Rh", "Rh", "Rh", "Rh", "Rh", "Rh", "Rh", "Rh", "Rh", "Rh", "Rh", "Rh"], "positions_angstrom": [[-0.494, 6.984, 5.547], [-4.87, 2.608, 5.547], [-4.87, 6.984, 5.547], [-4.87, 11.359, 5.547], [-0.494, 2.608, 5.547], [-2.69, 6.176, 5.5], [-2.69, 10.552, 5.5], [-7.066, 6.176, 5.5], [1.685, 6.176, 5.5], [-2.69, 1.8, 5.5], [-0.43, 4.792, 6.126], [-0.43, 9.167, 6.126], [-4.805, 4.792, 6.126], [-4.805, 9.167, 6.126], [-0.43, 0.416, 6.126], [-2.654, 8.328, 6.346], [-7.03, 3.952, 6.346], [1.721, 3.952, 6.346], [1.721, 8.328, 6.346], [-2.654, 3.952, 6.346], [-1.749, 6.091, 7.622], [-1.749, 10.467, 7.622], [-6.125, 6.091, 7.622], [2.627, 6.091, 7.622], [-1.749, 1.715, 7.622], [-3.975, 6.967, 7.635], [-3.975, 11.342, 7.635], [0.401, 2.591, 7.635], [0.401, 6.967, 7.635], [-3.975, 2.591, 7.635], [-1.778, 8.342, 8.458], [-6.154, 3.966, 8.458], [-6.154, 8.342, 8.458], [2.598, 8.342, 8.458], [-1.778, 3.966, 8.458], [-3.92, 4.831, 8.503], [-3.92, 9.207, 8.503], [-8.296, 4.831, 8.503], [0.456, 4.831, 8.503], [0.456, 9.207, 8.503], [-0.475, 7.039, 9.78], [-4.836, 2.659, 9.779], [-4.851, 7.022, 9.741], [-4.834, 11.394, 9.774], [-0.459, 2.635, 9.779], [-2.638, 6.18, 9.859], [-2.595, 10.505, 9.858], [-6.976, 6.144, 9.897], [1.757, 6.142, 9.825], [-2.595, 1.76, 9.856], [-0.424, 4.77, 10.628], [-0.401, 9.138, 10.667], [-4.776, 4.833, 10.638], [-4.796, 9.106, 10.617], [-0.396, 0.4, 10.662], [-2.631, 8.279, 10.736], [-6.995, 3.915, 10.702], [1.707, 3.873, 10.718], [1.732, 8.27, 10.663], [-2.63, 3.896, 10.644], [-1.682, 6.167, 11.895], [-1.655, 10.475, 11.954], [-6.05, 6.134, 12.067], [2.629, 6.106, 11.9], [-1.664, 1.731, 11.972], [-3.981, 7.001, 12.978], [-3.917, 11.355, 12.055], [0.455, 2.576, 12.358], [0.402, 7.043, 12.169], [-3.921, 2.612, 12.101], [-1.681, 8.336, 13.018], [-5.968, 3.919, 12.788], [-6.13, 8.454, 12.812], [2.661, 8.202, 12.739], [-1.715, 3.974, 12.775], [-3.809, 4.8, 12.695], [-3.908, 9.261, 12.665], [-8.306, 4.705, 12.852], [0.426, 4.871, 12.754], [0.559, 9.268, 12.794], [-4.518, 5.023, 14.867], [-5.743, 7.34, 14.734], [0.643, 1.761, 14.763], [-0.673, 4.046, 14.825], [-2.142, 6.325, 14.446], [-3.401, 8.703, 14.852], [-4.748, 11.108, 14.326], [1.675, 5.363, 14.751], [0.269, 7.639, 14.638], [-1.076, 10.114, 14.595], [-6.83, 3.71, 14.842], [2.63, 9.123, 14.752], [-3.062, 2.727, 14.37], [-4.921, 3.149, 16.583], [-6.329, 5.544, 16.647], [0.06, -0.189, 16.592], [-1.23, 2.205, 16.585], [-2.588, 4.518, 16.58], [-3.898, 6.859, 16.631], [-5.259, 9.261, 16.598], [1.151, 3.55, 16.642], [-0.227, 5.897, 16.599], [-1.545, 8.223, 16.577], [-2.924, 10.588, 16.582], [2.137, 7.233, 16.556], [0.777, 9.603, 16.547], [-4.433, 5.037, 18.452], [-5.779, 7.394, 18.452], [0.616, 1.672, 18.452], [-0.73, 4.028, 18.452], [-2.076, 6.384, 18.452], [-3.423, 8.74, 18.452], [-4.769, 11.096, 18.452], [1.626, 5.374, 18.452], [0.28, 7.73, 18.452], [-1.067, 10.086, 18.452], [-6.789, 3.691, 18.452], [2.636, 9.076, 18.452], [-3.086, 2.681, 18.452], [-4.938, 3.186, 20.346], [-6.284, 5.542, 20.346], [0.111, -0.18, 20.346], [-1.235, 2.176, 20.346], [-2.581, 4.532, 20.346], [-3.928, 6.889, 20.346], [-5.274, 9.245, 20.346], [1.121, 3.523, 20.346], [-0.225, 5.879, 20.346], [-1.572, 8.235, 20.346], [-2.918, 10.591, 20.346], [2.131, 7.225, 20.346], [0.784, 9.581, 20.346]]}, "notes_on_the_results": {"warnings": ["The ceramic's top, from which the height is taken, is at its highest Si, and 0.23 Å above the bare face's. Of the atoms in its outer 1 Å, 3 of 10 Si have risen by 0.19 to 0.81 Å, 2 of 10 Co have risen by 0.11 to 0.12 Å and 1 of 10 Si has sunk by 0.11 Å. The rest have kept their heights within 0.1 Å.", "By PET-MAD's energies of known phases, these two would react, by 0.19 eV an atom. This is their contact before any new phase has grown."]}, "run_times": ["search of a film's placings with PET-MAD (132 atoms): 133 s on 16 vCPUs (AMD EPYC).", "r²SCAN+rVV10 relaxation of a slab, 5 runs (52 to 132 atoms): 31 to 1,302 s each on 16 vCPUs (Intel Xeon)."]}